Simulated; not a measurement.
{"formula": "Ni2FeGe", "space_group": "P2_1/m", "property": "magnetic ground state among collinear orders", "method": {"name": "r²SCAN", "program": "dft", "known_error": "On metals of V to Ni other than oxides and halides in our tests, it told rightly whether a magnet has a net moment or is an antiferromagnet in 82 of 96, made strong magnets' net moments 14% too large on average, and gave moments to 13 of 22 that have no magnetic order. Its competing phases and elements may have used any of our builds. Put on one zero, their energies agreed within 0.13 meV per atom in nine of ten, but about one magnetic run in fifty ended in another state."}, "notes": ["The moments are spins alone, and a site's is that within a sphere whose radius is about 0.4 of its atom's shortest bond.", "A label such as Ni1 counts that element's sites, in the structure's order.", "r²SCAN puts the magnetic metals Cr, Fe and Co too low in energy beside many of their compounds, so one that has been made can seem unstable, most of all where that element is among its competing phases.", "Plain r²SCAN's moments in the antiferromagnetic metals that we tested were about right where the measured ones are large, but 1 to 2 μB too high where those are about 2 μB or less. Plain r²SCAN also gives moments, small or large, to many metals that have no magnetic order."], "caution": "Some of these results are doubtful; see the notes after them.", "values": {"magnetic_order": "antiferromagnetic", "kind_of_order_is_decided_in_this_method": true, "net_moment_μB_per_formula_unit": 0.0, "site_moments_μB": {"Ni1": [0.43, -0.43], "Fe": [2.81, -2.81]}, "list_of_orders": [{"order": "the ground state's order (spins opposed in none of the Fe–Fe pairs at 2.48 Å, none at 3.67 Å and all at 5.07 Å)", "energy_meV_per_magnetic_atom": -39}, {"order": "spins opposed in none of the Fe–Fe pairs at 2.48 Å, all at 3.67 Å and all at 5.07 Å", "energy_meV_per_magnetic_atom": -7.3}, {"order": "parallel spins", "energy_meV_per_magnetic_atom": 0}, {"order": "spins opposed in none of the Fe–Fe pairs at 2.48 Å, all at 3.67 Å and none at 5.07 Å", "energy_meV_per_magnetic_atom": 37}, {"order": "spins opposed in all of the Fe–Fe pairs at 2.48 Å, all at 3.67 Å and none at 5.07 Å", "energy_meV_per_magnetic_atom": 200}]}, "structure": {"cell": {"a": 4.429, "b": 4.111, "c": 5.063, "beta": 90.5}, "sites": [["Ni", "2e", 0.1561, 0.25, 0.2376], ["Ni", "2e", 0.6669, 0.25, 0.5009], ["Fe", "2e", 0.6565, 0.25, 0.9982], ["Ge", "2e", 0.1684, 0.25, 0.7257]], "relaxed_in": "r²SCAN", "starting_structure": "a calculated one from the Alexandria database"}, "ground_state": {"method": "r²SCAN", "program": "dft", "energy_above_hull_meV_per_atom": 67}, "notes_on_the_results": {"notes": ["By their coarse meshes of k-points, the list's energies can be several meV off.", "Another structure of this formula, one built by analogy with a form of Co₂FeGe, in space group Fm-3m, lies 6 meV per atom below the crystal.", "Spins are parallel out to 4.43 Å, and opposed in all of the Fe–Fe pairs at 5.06 Å and in all at 5.61 Å. The spins form alternating (001) layers, 5.1 Å apart.", "This is the lowest state found from 19 collinear starts. The list's distances and energies, per Fe, are from rougher runs with fewer k-points, on the structure relaxed from parallel spins. With the two compared states relaxed and with the full k-points, this state lies 39 meV per Fe below parallel spins. The list leaves out further states, from +92 up."]}}